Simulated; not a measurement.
{"formula": "ScHf2Mn9", "space_group": "P1", "property": "altermagnetism and spin splitting", "method": {"name": "r²SCAN", "program": "dft", "known_error": "Its classing of a given order agreed with a second analysis for all 137 antiferromagnets in our tests, so it is as sure as the calculated order and structure."}, "notes": ["The values leave out spin–orbit coupling.", "The remaining notes are on the crystal's structure and ground state.", "A non-collinear magnetic order, of which none was calculated, may be lower.", "r²SCAN can give a metal moments that are too large, or that the real one lacks, and can choose the wrong order.", "r²SCAN's large moments on Mn made several metals' volumes over 5% too large in our tests."], "structure": {"cell": {"a": 5.13, "b": 5.159, "c": 8.857, "alpha": 73.39, "beta": 74.04, "gamma": 60.58}, "sites": [["Sc", "1a", 0, 0, 0], ["Hf", "1a", 0.1107, 0.1426, 0.5631], ["Hf", "1a", 0.8281, 0.854, 0.426], ["Mn", "1a", 0.0496, 0.5812, 0.7425], ["Mn", "1a", 0.3483, 0.3393, 0.9972], ["Mn", "1a", 0.3872, 0.9194, 0.244], ["Mn", "1a", 0.3999, 0.4189, 0.2566], ["Mn", "1a", 0.4913, 0.4934, 0.5019], ["Mn", "1a", 0.5421, 0.0857, 0.7496], ["Mn", "1a", 0.5499, 0.6034, 0.7434], ["Mn", "1a", 0.6861, 0.6608, 0.0004], ["Mn", "1a", 0.9131, 0.4047, 0.2552]], "relaxed_in": "r²SCAN", "starting_structure": "a calculated one from the Alexandria database"}, "values": {"is_altermagnet": false, "largest_spin_moment_within_a_sphere_μB": 3.55}, "ground_state": {"method": "r²SCAN", "program": "dft", "energy_above_hull_meV_per_atom": 56, "magnetic_order": "antiferromagnetic"}, "notes_on_the_results": {"notes": ["In the calculated order, spins are opposed in all of the Mn6–Mn7 pairs at 2.48 Å and in all of the Mn5–Mn7 pairs at 2.49 Å. An element's sites are numbered as they come in the structure. The real crystal's pattern can be another.", "It isn't an altermagnet, since a translation takes one spin's atoms to the other's, which makes the two spins' bands the same at every k-point. None of the orders that were searched is one.", "The remaining notes are on the crystal's structure and ground state.", "The crystal's relaxation began in space group R-3m with 12 atoms in the primitive cell, and didn't keep that symmetry."]}}